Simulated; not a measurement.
{"formula": "SrY2S4", "space_group": "Cmcm", "property": "point defect", "of": {"defect": "interstitial H"}, "method": {"name": "DD-RSH-CAM supercell at one k-point, with the atoms held where r²SCAN+rVV10 left them after a search in PBEsol, and corrected for its size", "program": "VASP 6.6.1, with our DFT code for the band gap and the permittivities, and pydefect 0.10.1 for the correction", "known_error": "Hydrogen's levels were 0.13 eV from measured ones on average in eight semiconductors."}, "notes": ["Charges from +1 to −1 were calculated, in a supercell of 70 atoms whose images lie 11.8 Å apart. There, at one mean-value k-point, away from Γ, VASP relaxed eleven defect structures with PBEsol, and then, with r²SCAN+rVV10, the best at each charge that the defect held. A relaxation stops, often at its first step in the second functional, once it is predicted to gain under 4 meV more in the first or 8 meV in the second, and that gain is counted. One that runs out of steps may have up to 50 meV left. The size correction (after Kumagai and Oba) uses a static permittivity of 14 to 34 by axis.", "Only its likeliest places were calculated, so a lower one may have been missed. Only the nearest neighbours are listed, so longer bonds may be left out.", "The remaining notes are on the crystal's structure and ground state.", "The gap in r²SCAN+rVV10 is typically 20 to 30% too narrow, by our tests."], "caution": "The crystal's structure or ground state is in some doubt; see the notes after the results.", "structure": {"cell": {"a": 3.956, "b": 12.995, "c": 13.351}, "sites": [["Sr", "4c", 0, 0.1124, 0.25], ["Y", "8f", 0, 0.3657, 0.0692], ["S", "4a", 0, 0, 0], ["S", "4c", 0, 0.4491, 0.25], ["S", "8f", 0, 0.2701, 0.615]], "relaxed_in": "r²SCAN+rVV10", "starting_structure": "a calculated one from the Alexandria database"}, "values": {"host_band_gap_eV": 2.73, "stable_charges": [1, -1], "transition_levels": [{"charges": "+1/-1", "above_valence_band_eV": 2.56, "below_conduction_band_eV": 0.17}]}, "ground_state": {"method": "r²SCAN+rVV10", "program": "our DFT code", "energy_above_hull_meV_per_atom": 15, "magnetic_order": "none"}, "notes_on_the_results": {"notes": ["VASP then ran DD-RSH-CAM on three of the defect's structures and on the perfect cell, with the atoms held. Those are the states that were stable in r²SCAN or might become so, and the hybrid hasn't tested any other charge. The valence-band top is the perfect cell's highest level, moved by r²SCAN's step from its k-point to the true top, and the gap of 2.7 eV is DD-RSH-CAM's by our DFT code. DD-RSH-CAM's share of exact exchange falls from 100% at short range to 18% at long range, which is the inverse of the crystal's electronic permittivity, and is half way between at 0.4 Å.", "As the Fermi level rises through the gap, the defect's charge goes from +1 to −1. (+1/−1) lies 2.56 eV above the valence-band top and 0.17 eV below the conduction-band bottom. It takes more than one electron at once (negative U), and there the charge 0 lies 0.15 eV higher by a hydrogen-like estimate.", "Counting from the valence-band top, the study from r²SCAN+rVV10's energies, in HSE06's gap of 2.2 eV, has (+1/−1) at 2.17 eV. That puts (+1/−1) 0.07 eV below HSE06's conduction-band bottom.", "At a charge of +1, it has 1 S at 1.37 Å. At a charge of −1, it has 2 Y at 2.06 Å.", "The remaining notes are on the crystal's structure and ground state.", "The crystal lies 15 meV per atom above another structure of this formula, one from the Materials Project in space group Pnma."]}, "run_times": {"this_property": ["Our DFT code, r²SCAN DFPT permittivity and Born charges with their ground state (14 atoms, 48 k-points, further k-points of its own for the field's response): 25 s on 16 vCPUs (AMD EPYC).", "Our DFT code, RPA@r²SCAN dielectric matrix at one q-point with its ground state (14 atoms, 3 k-points, 1,432 empty bands, 150 eV screening cutoff): 31 s on 16 vCPUs (AMD EPYC).", "Our DFT code, DD-RSH-CAM single point (14 atoms, 24 k-points): 43 s on 16 vCPUs (AMD EPYC).", "Our DFT code, DD-RSH-CAM's screened stand-in single point with band energies (14 atoms, 24 k-points, bands at 1 k-point): 57 s on 16 vCPUs (AMD EPYC).", "Our DFT code, r²SCAN single point, 2 runs (14 atoms): 8 s (24 k-points) and 19 s (180 k-points) on 4 vCPUs (AMD EPYC).", "Our DFT code, r²SCAN single point with band energies (14 atoms, 24 k-points, bands at 82 k-points): 12 s on 16 vCPUs (AMD EPYC).", "Our DFT code, r²SCAN single point with band energies, 3 runs (14 atoms): from 11 s (24 k-points, bands at 10 k-points) to 17 s (96 k-points, bands at 4 k-points) on 4 vCPUs (AMD EPYC), summing to 42 s.", "Our DFT code, HSE06 single point with band energies (14 atoms, 24 k-points, bands at 1 k-point): 65 s on 16 vCPUs (AMD EPYC).", "Our DFT code, r²SCAN DFPT Γ-point phonons, permittivity and Born charges with their ground state (14 atoms, 48 k-points, further k-points of its own for the field's response): 69 s on 16 vCPUs (AMD EPYC).", "Our DFT code, r²SCAN DFPT Γ-point phonons with their ground state (14 atoms, 192 k-points): 68 s on 16 vCPUs (AMD EPYC).", "pydefect, finite-size charge corrections, 13 runs: 2 to 4 s each on 4 vCPUs (Intel Xeon), summing to 28 s.", "Its runs, timed or not, include those on the perfect crystal, and the semilocal search for the defect's structures."]}}